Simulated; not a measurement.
{"formula": "Na2PtH8", "space_group": "C2/m", "property": "electric field gradients and quadrupole couplings", "method": {"name": "r²SCAN", "program": "dft", "known_error": "In our tests on 74 crystals, 83 quadrupole couplings of various elements lay typically 10% from the measured ones, and within 25% four times in five, though small ones can be far off."}, "notes": ["The gradients are for atoms at rest. Vzz is the tensor's principal value of largest size. A coupling is the size of eQVzz/h, for the isotope's tabulated quadrupole moment Q (Stone, IAEA, INDC(NDS)-0833, 2021). A site's number counts its element's sites in the structure's order.", "Spin–orbit coupling is left out, which can move the gradients at and beside Pt. In our tests it moved some heavy elements' by next to nothing, and Bi's in Bi₂Se₃ by over half.", "Our tests had no ²H.", "The remaining notes are on the crystal's structure and ground state.", "The gap in r²SCAN is typically 20 to 30% too narrow, by our tests.", "With spin–orbit coupling a gap in r²SCAN is usually too narrow, so it needn't be nearer the real one than the gap without."], "caution": "Some of these results are doubtful; see the notes after them.", "structure": {"cell": {"a": 9.316, "b": 5.182, "c": 5.551, "beta": 125.01}, "sites": [["Na", "4i", 0.2465, 0, 0.7443], ["Pt", "2a", 0, 0, 0], ["H", "4i", 0.2068, 0, 0.2736], ["H", "4i", 0.4898, 0, 0.4246], ["H", "8j", 0.0383, 0.2222, 0.8357]], "relaxed_in": "r²SCAN", "starting_structure": "a calculated one from the Alexandria database"}, "values": {"sites": {"Na": {"Vzz_1e21_V_per_m2": -0.103, "asymmetry": 0.97, "isotope": "23Na", "quadrupole_coupling_size_MHz": 0.26, "highest_NQR_line_MHz": 0.149}, "Pt": {"Vzz_1e21_V_per_m2": null}, "H1": {"Vzz_1e21_V_per_m2": 1.34, "asymmetry": 0.0, "isotope": "2H", "quadrupole_coupling_size_MHz": 0.093, "highest_NQR_line_MHz": 0.07}, "H2": {"Vzz_1e21_V_per_m2": 3.19, "asymmetry": 0.0, "isotope": "2H", "quadrupole_coupling_size_MHz": 0.22, "highest_NQR_line_MHz": 0.165}, "H3": {"Vzz_1e21_V_per_m2": 1.35, "asymmetry": 0.02, "isotope": "2H", "quadrupole_coupling_size_MHz": 0.093, "highest_NQR_line_MHz": 0.07}}}, "ground_state": {"method": "r²SCAN", "program": "dft", "energy_above_hull_meV_per_atom": 51, "magnetic_order": "none"}, "notes_on_the_results": {"notes": ["In 10²¹ V/m², Vzz comes out as +1.57 (asymmetry 0.21) at Pt. That isn't given as a value, since it's what is left of large parts that cancel, on which our codes have disagreed.", "Where the asymmetry is near 1, Vzz's sign and axis say little."]}, "run_times": {"this_property": ["r²SCAN single point with electric field gradients (11 atoms, 7×7×7 k-mesh): 13 s on 4 vCPUs (Intel Xeon)."]}}